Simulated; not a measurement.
{"formula": "La8CoIrPt2", "space_group": "P2/m", "property": "Mössbauer parameters", "of": {"nucleus": "193Ir"}, "method": {"name": "r²SCAN", "program": "dft", "known_error": "These runs use's own PAW data, which differ from the ground state's."}, "notes": ["Spin–orbit coupling is left out, which can move the gradients at and beside Ir and Pt. In our tests it moved some heavy elements' by next to nothing, and Bi's in Bi₂Se₃ by over half.", "The remaining notes are on the crystal's structure and ground state.", "r²SCAN puts the magnetic metals Cr, Fe and Co too low in energy beside many of their compounds, so one that has been made can seem unstable, most of all where that element is among its competing phases."], "values": {"sites": {"Ir": {"isomer_shift_mm_per_s": 3.48, "quadrupole_splitting_mm_per_s": 4.07, "Vzz_1e21_V_per_m2": 25.1, "asymmetry": 0.58, "Vzz_axis": "along b"}}}, "structure": {"cell": {"a": 6.477, "b": 8.661, "c": 6.955, "beta": 91.5}, "sites": [["La", "2m", 0.3714, 0, 0.2486], ["La", "2n", 0.3772, 0.5, 0.2497], ["La", "4o", 0.1277, 0.2411, 0.7765], ["Co", "1a", 0, 0, 0], ["Ir", "1b", 0, 0.5, 0], ["Pt", "2l", 0.5, 0.2494, 0.5]], "relaxed_in": "r²SCAN", "starting_structure": "a calculated one from the Alexandria database"}, "ground_state": {"method": "r²SCAN", "program": "dft", "energy_above_hull_meV_per_atom": 79, "magnetic_order": "none"}, "notes_on_the_results": {"notes": ["The parameters are for atoms at rest. Velocities are for the γ ray of 73 keV. The splitting has the sign of eQVzz, for the ground level's tabulated quadrupole moment Q of +751 mb (Stone, IAEA, INDC(NDS)-0833, 2021).", "By Löwdin's projections in the DFT code, Ir's d orbitals hold 8.06 electrons, and dxy + dx²−y² − (dxz + dyz)/2 − dz² is +0.02, with z along the axis of Vzz. These counts move charge from anions to cations, so they compare only between sites with like neighbours, and to about 0.03 electron. A positive imbalance makes Vzz more positive, but uneven p orbitals, which aren't counted, often outweigh it.", "The isomer shift is against Ir metal, from the density at the nucleus by a straight line that is fitted to the measured shifts of 7 sites. So few sites make the known error itself unsure, and five of them are complex ions, which we calculated in salts of our own choice."]}, "run_times": {"this_property": ["r²SCAN single point with electric field gradients (12 atoms, 490 k-points): 2.8 min on 4 vCPUs (Intel Xeon).", "r²SCAN single point with electric field gradients on a coarser k-mesh as a check (12 atoms, 224 k-points): 2.3 min on 4 vCPUs (Intel Xeon).", "r²SCAN single point (12 atoms, 200 k-points): 22 s on 16 vCPUs (AMD EPYC).", "Together these used 26 vCPU-minutes."]}}